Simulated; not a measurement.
{"formula": "HfTi4In3", "space_group": "P4/mmm", "property": "orbital make-up of the electronic states", "method": {"name": "r²SCAN, with Löwdin's projections of the states", "program": "our DFT code", "known_error": "In our tests on 61 crystals, our DFT code and VASP agreed within 0.05 eV on a centre and 1 point on a share nine times in ten, but another choice of orbitals often changes a share by 10 to 60% of itself, and typically moves a centre by 0.1 eV, or by 0.3 for an early metal's d and 0.7 for a metal's p."}, "notes": ["Our DFT code projects the states on free atoms' orbitals, made orthogonal by Löwdin's method, and our own script averages over energy, so counts and shares are approximate.", "A shell's centre is the mean energy of the middle 80% of its filled states, over all its element's atoms, and its marks are the means around their 10% and 90% points. Its count includes its share of the bonds, so a formally empty shell has one too.", "Energies are from the Fermi level, and states are counted down to −17 eV. A shell may have gaps between its marks, so its centre is a mean and needn't be a level. Weight in a distant band can pull a mark far out, and the centre too.", "Densities of states are of both spins, and are converged to about 5%, except beside narrow peaks and in dips. Those at the Fermi level are averaged over about 0.1 eV, so beside a steep edge they take in its tail.", "The rest of the states lies in shells that aren't named, such as most elements' outer s, or in no orbital, as between the atoms. Most metals' empty p shells aren't projected on, so their neighbours' counts and shares take in part of that weight.", "These states are calculated without spin–orbit coupling, which would split Hf 5d and In 5p.", "The remaining notes are on the crystal's structure and ground state.", "r²SCAN can give a metal moments that are too large, or that the real one lacks, and can choose the wrong order."], "structure": {"cell": {"a": 4.205, "c": 8.778}, "sites": [["Hf", "1a", 0, 0, 0], ["Ti", "4i", 0, 0.5, 0.2493], ["In", "1b", 0, 0, 0.5], ["In", "1c", 0.5, 0.5, 0], ["In", "1d", 0.5, 0.5, 0.5]], "relaxed_in": "r²SCAN", "starting_structure": "a calculated one from the Alexandria database"}, "values": {"filled_shells": {"Hf 5d": {"electrons_per_atom": 3.2, "centre_eV": -1.57, "lower_mark_eV": -4.4, "upper_mark_eV": -0.4}, "Ti 3d": {"electrons_per_atom": 2.9, "centre_eV": -1.22, "lower_mark_eV": -3.3, "upper_mark_eV": -0.3}, "In 5s": {"electrons_per_atom": 1.1, "centre_eV": -6.26, "lower_mark_eV": -8.7, "upper_mark_eV": -3.0}, "In 5p": {"electrons_per_atom": 2.5, "centre_eV": -2.88, "lower_mark_eV": -6.5, "upper_mark_eV": -1.0}}, "states_at_the_fermi_level_per_eV_per_atom": 0.64, "mean_states_per_eV_per_atom_in_ranges_from_the_fermi_level": {"−1.5 to 0 eV": 0.91, "−0.3 to 0 eV": 0.78, "0 to 0.3 eV": 0.81, "0 to 1.5 eV": 0.92}, "shares_at_the_fermi_level_percent": {"Ti 3d": 66, "Hf 5d": 14, "In 5p": 14, "In 5s": 1, "the rest": 6}, "states_at_the_fermi_level_per_eV_per_atom_of_its_element": {"Hf 5d": 0.73, "Ti 3d": 0.84, "In 5s": 0.011, "In 5p": 0.24}}, "ground_state": {"method": "r²SCAN", "program": "our DFT code", "energy_above_hull_meV_per_atom": 25, "magnetic_order": "antiferromagnetic"}, "notes_on_the_results": {"notes": ["Within 1.5 eV of the Fermi level the density of states, per eV and atom and averaged over about 0.1 eV, is highest (1.35) at −0.35 eV. It stays above half of that from −2.12 to −0.12 eV, which reaches beyond those 1.5 eV. Within 1.5 eV of the Fermi level it is lowest (0.59) at +0.50 eV."]}, "run_times": {"this_property": ["Our DFT code, r²SCAN single point with density of states (16 atoms, 7×7×7 k-mesh, 12×12×12 k-mesh for the density of states, spin-polarised): 4.2 min on 16 vCPUs (AMD EPYC)."]}}